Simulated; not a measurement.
{"formula": "Cs2NaCmAt6", "space_group": "Fm-3m", "property": "relaxed structure and formation energy", "method": {"name": "r²SCAN+rVV10", "program": "dft", "known_error": "On compounds of Pa to Cm in our tests, with or without rVV10, it missed over 50 measured formation enthalpies by 0.07 to 0.08 eV per atom and 147 volumes by 2.2% on average."}, "notes": ["DFT took every step of the relaxation. No distortion of lower symmetry was looked for, except any that an order of spins or orbitals brings, so the crystal may be unstable against one.", "The values with spin–orbit coupling rest on a further run, with no atom moved and the spins started along c. All the others leave it out. With Pa to Cm we haven't tested the coupling's effect on the formation energy against measurement, and it can differ much between functionals and between programs.", "The hull is built from a list of measured and predicted phases of these elements, in the same method. Most of those were relaxed by a learned potential and then loosely by DFT, which in a few left the potential's cell as it was.", "The density takes Cm's mass number as 247.", "Our list of phases has no other structure of this formula, so none was compared.", "Nearly all the compounds of At and Cm from which the hull is built are copies of like elements' compounds, so a missing competing phase is likelier than usual.", "Spin–orbit coupling, left out unless a result names it, is strong in At. In our r²SCAN tests it raised four astatides' formation energies by 0.2 eV per At atom, lowered KAtF₄'s by as much, and narrowed the astatides' gaps by up to 0.9 eV.", "Its gap is called direct or indirect in the zone of the magnetic cell, which is twice as large as the crystal's primitive cell and folds its bands.", "The gap in r²SCAN+rVV10 is typically 20 to 30% too narrow, by our tests.", "With spin–orbit coupling a gap in r²SCAN+rVV10 is usually too narrow, so it needn't be nearer the real one than the gap without.", "r²SCAN+rVV10 can choose the wrong magnetic order, or give one to a crystal that really has none."], "caution": "Some of these results are doubtful; see the notes after them.", "structure": {"cell": {"a": 12.525}, "sites": [["Cs", "8c", 0.25, 0.25, 0.25], ["Na", "4a", 0, 0, 0], ["Cm", "4b", 0.5, 0.5, 0.5], ["At", "24e", 0.2501, 0, 0]], "relaxed_in": "r²SCAN+rVV10", "before_relaxation": {"source": "a guess, made by putting other elements into another crystal's structure, with its cell estimated from like compounds, by learned potentials and a fit to DFT's volumes", "space_group": "Fm-3m", "cell": {"a": 12.322}, "sites": [["Cs", "8c", 0.25, 0.25, 0.25], ["Na", "4a", 0, 0, 0], ["Cm", "4b", 0.5, 0.5, 0.5], ["At", "24e", 0.2538, 0, 0]]}}, "values": {"formation_energy_eV_per_atom": -1.391, "energy_above_hull_meV_per_atom": 26, "band_gap_eV": 2.49, "gap_is_direct": true, "least_direct_gap_eV": 2.49, "density_g_per_cm3": 6.07, "volume_Å3_per_atom": 49.12, "magnetic_order": "antiferromagnetic", "kind_of_order_is_decided_in_this_method": false, "net_moment_μB_per_formula_unit": 0.0, "formation_energy_with_spin_orbit_eV_per_atom": -1.265, "band_gap_with_spin_orbit_eV": 1.78, "dimensions_of_bonding": 3, "is_polar": false, "nearest_neighbours_Å": {"Cm–At": 3.13, "Na–At": 3.13, "Cs–At": 4.43}, "neighbours": {"Cs": "12 At at 4.43 Å [CsAt₁₂ cuboctahedron]", "Na": "6 At at 3.13 Å [NaAt₆ octahedron]", "Cm": "6 At at 3.13 Å [CmAt₆ octahedron]", "At": "1 Cm at 3.13 Å, 1 Na at 3.13 Å and 4 Cs at 4.43 Å"}, "lowest_mixture_of_other_formulas": [{"formula": "Cs3CmAt6", "space_group": "P4_2/m", "share_of_atoms": 0.667, "formation_energy_eV_per_atom": -1.497, "structure_is_by_analogy": true}, {"formula": "NaAt", "space_group": "Fm-3m", "share_of_atoms": 0.2, "formation_energy_eV_per_atom": -1.26, "structure_is_by_analogy": true}, {"formula": "CmAt3", "space_group": "Cmcm", "share_of_atoms": 0.133, "formation_energy_eV_per_atom": -1.251, "structure_is_by_analogy": true}], "energy_above_that_mixture_meV_per_atom": 26}, "notes_on_the_results": {"notes": ["The formation energy is relative to bcc Cs, bcc Na, antiferromagnetic distorted double hcp Cm and solid At₂ (a calculated form, as the solid has never been made).", "The relaxed crystal is itself among the listed phases, one built by analogy with a form of Cs₂NaYI₆.", "Astatine and curium have no stable isotopes, so this crystal is radioactive.", "The magnetic order is undecided, since the lowest states are too close to rank with confidence. The spins lie 8.9 Å or more apart and hardly couple, so they would be paramagnetic at all but the lowest temperatures.", "Its band edges weren't searched for again with spin–orbit coupling, so its gap with that may be too wide."]}, "run_times": {"relaxation_and_ground_state": ["r²SCAN+rVV10 single point, 4 runs (spin-polarised): from 35 s (10 atoms, 16 k-points, light settings) to 90 s (10 atoms, 3×3×3 k-mesh) on 4 vCPUs (Intel Xeon), summing to 4.1 min.", "r²SCAN+rVV10 single point (20 atoms, 16 k-points, spin-polarised, light settings): 31 s on 16 vCPUs (Intel Xeon).", "r²SCAN+rVV10 relaxation, 4 runs (spin-polarised): from 54 s (10 atoms, 5×5×5 k-mesh, 2 steps) to 3.1 min (10 atoms, 3×3×3 k-mesh, 13 steps) on 16 vCPUs (Intel Xeon), summing to 7.7 min.", "r²SCAN+rVV10 single point with band energies, 3 runs (20 atoms, spin-polarised): from 1.9 min (8 k-points, bands at 7 k-points) to 3.7 min (54 k-points, bands at 15 k-points) on 16 vCPUs (Intel Xeon), summing to 8.3 min.", "r²SCAN+rVV10+SOC single point with band energies (20 atoms, 8 k-points, bands at 7 k-points): 15 min on 16 vCPUs (Intel Xeon).", "Together these used 8.7 vCPU-hours."]}}